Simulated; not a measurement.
{"material": "monolayer MoS₂ on W(111)", "family": "contacts to monolayer semiconductors", "design": {"channel": "MoS2", "contact": "W", "face": "(111)"}, "system": "monolayer MoS₂ on W(111)", "channel": "MoS₂", "contact": "W", "contact_structure": "bcc", "contact_face": "(111)", "method": "One unstrained sheet on a slab of the contact, relaxed in r²SCAN+rVV10 by our DFT code, with 0.1 eV of Gaussian smearing, from a structure that the learned potential PET-MAD had chosen and relaxed. The free sheet's HSE06 band edges, with spin–orbit shifts from r²SCAN in VASP, are placed by the electrostatic potential at the sheet's innermost atoms. The values are the cells' weighted mean.", "check_against_measurements": {"summary": "Against published spectra of 18 monolayers on clean conductors (such as those of Bruix et al.), hole barriers were 0.20 eV off (root mean square, and 0.64 at worst), and the change from one channel to another 0.13 eV off, while three monolayer transistors' electron barriers (Xing et al. and Liu et al.) were 0.16 to 0.63 eV under the calculated ones. The change from one contact to another is much less sure: in those spectra it was 0.23 eV off, no better than predicting no change (0.20), and in devices, mostly of thicker flakes that were calculated as one sheet, it was 0.34 eV off against 0.42, a gain that rests on one laboratory's series, with only 5 of 14 large calculated changes measured at half their size or more. One more measured contact gave no result, as its relaxation didn't settle. A later comparison, with one spectrum each of MoSSe, WSSe, PtTe₂, phosphorene, arsenene and PbI₂ (such as that of Sakano et al.), was worse: their hole barriers were 0.38 eV off (0.73 for phosphorene), and a change of channel 0.41 eV, against 0.73 for predicting none. Beyond those, only the dichalcogenides of Mo and W, PtSe₂, InSe and GaSe were compared. The other properties, the metallic compounds and most of the other contacts weren't.", "properties": {"electron barrier": {"bar": "missed, with an error of 0.23 eV in a change of contact in spectra, against 0.20 for predicting no change, though it met the bar in devices and, over all the spectra, for a change of channel", "least_change_taken_as_resolved": "0.45 eV"}, "hole barrier": {"bar": "missed, with an error of 0.23 eV in a change of contact in spectra, against 0.20 for predicting no change, though it met the bar in devices and, over all the spectra, for a change of channel", "least_change_taken_as_resolved": "0.45 eV"}}, "failed": {"a barrier's change between two contacts, against spectra": "an error in a change of 0.23 eV, against a bar of 0.40 and 0.20 for predicting no change, though it beat that against devices"}}, "limits": "This is an ideal, clean and static contact to an undoped sheet, unlike a metal that is evaporated straight onto one. The free sheet's edges are moved rigidly, which leaves out the contact's screening of the gap and the mixing of their states. Barriers read from transistors can be far lower. Only pure Fe, Co and Ni have spin, and no charge density wave is looked for, though a contact's free top layer can relax into one. The sheet can shift one thin slab's work function by up to about 0.3 eV.", "caution": "Some of these results are doubtful; see the notes after them.", "definitions": "The electron barrier is the sheet's conduction edge less the Fermi level, and the hole barrier the Fermi level less its valence edge. The spacing is between the two facing planes of atoms. The work of separation parts the two without letting either relax.", "free_sheet": {"structure": "2H", "lattice_A": [3.172, 3.172], "ionisation_energy_eV": 6.305, "electron_affinity_eV": 4.228}, "values": {"electron_barrier_eV": 0.76, "hole_barrier_eV": 1.317, "work_function_of_slab_underside_eV": 4.232, "vacuum_level_change_on_adding_sheet_eV": 0.64, "rigid_work_of_separation_J_per_m2": 2.511, "spacing_between_outer_planes_A": 1.777}, "cells": [{"contact_thickness": "9 planes", "contact_strains": [-0.033, -0.033], "area_A2": 113.3, "weight": 0.5, "values": {"electron_barrier_eV": 0.747, "hole_barrier_eV": 1.331, "work_function_of_slab_underside_eV": 4.142, "vacuum_level_change_on_adding_sheet_eV": 0.717, "rigid_work_of_separation_J_per_m2": 2.545, "spacing_between_outer_planes_A": 1.768}, "largest_force_eV_per_A": 0.028, "structure_from_learned_potential": {"cell_A": [[-3.172, 10.989, 0.0], [-7.931, -8.242, 0.0], [0.0, 0.0, 26.376]], "symbols": ["Mo", "S", "S", "Mo", "S", "S", "Mo", "S", "S", "Mo", "S", "S", "Mo", "S", "S", "Mo", "S", "S", "Mo", "S", "S", "Mo", "S", "S", "Mo", "S", "S", "Mo", "S", "S", "Mo", "S", "S", "Mo", "S", "S", "Mo", "S", "S", "W", "W", "W", "W", "W", "W", "W", "W", "W", "W", "W", "W", "W", "W", "W", "W", "W", "W", "W", "W", "W", "W", "W", "W", "W", "W", "W", "W", "W", "W", "W", "W", "W", "W", "W", "W", "W", "W", "W", "W", "W", "W", "W", "W", "W", "W", "W", "W", "W", "W", "W", "W", "W", "W", "W", "W", "W", "W", "W", "W", "W", "W", "W"], "positions_A": [[-9.203, 3.044, 17.797], [-9.281, 4.85, 19.375], [-9.284, 4.914, 16.264], [-10.929, 5.726, 17.792], [-10.873, 7.572, 19.373], [-10.813, 7.539, 16.268], [-12.481, 8.401, 17.793], [-12.358, 10.327, 19.334], [-12.509, 10.316, 16.382], [-7.662, 5.723, 17.788], [-7.719, 7.588, 19.376], [-7.771, 7.558, 16.266], [-9.284, 8.56, 17.792], [-9.21, 10.433, 19.242], [-9.393, 10.157, 15.863], [-10.768, 11.313, 17.691], [-10.772, 13.088, 19.258], [-11.107, 13.017, 15.943], [-6.197, 8.563, 17.799], [-6.181, 10.422, 19.263], [-5.95, 10.172, 15.95], [-7.685, 11.094, 17.543], [-7.707, 13.082, 18.901], [-7.707, 13.082, 15.769], [-9.437, 14.049, 17.537], [-9.247, 15.705, 19.235], [-9.395, 16.011, 15.856], [-2.949, 8.505, 17.925], [-2.996, 10.427, 19.341], [-2.91, 10.306, 16.381], [-4.64, 11.308, 17.698], [-4.664, 13.104, 19.242], [-4.331, 13.081, 15.868], [-6.002, 14.096, 17.538], [-6.166, 15.733, 19.259], [-6.062, 16.062, 15.94], [-7.704, 16.619, 17.691], [-7.763, 18.482, 19.336], [-7.7, 18.627, 16.383], [-0.034, 0.008, 14.162], [-2.547, 3.397, 14.309], [-4.395, -0.276, 14.312], [-6.122, -4.316, 14.216], [-4.975, 7.035, 14.162], [-6.652, 3.162, 14.312], [-8.59, -0.761, 14.164], [-8.817, 1.727, 13.399], [-8.181, -5.747, 13.349], [-2.074, -1.435, 13.4], [-7.019, 5.601, 13.351], [-2.704, 5.988, 13.399], [-4.532, 2.094, 13.276], [-6.326, -1.813, 13.351], [-6.571, 0.654, 12.44], [-9.064, 4.186, 12.44], [-2.946, 8.504, 12.44], [-4.758, 4.579, 12.44], [-8.384, -3.271, 12.44], [-2.266, 1.047, 12.44], [-4.079, -2.878, 12.44], [-4.305, -0.392, 11.51], [-6.798, 3.14, 11.51], [-8.61, -0.785, 11.51], [-2.492, 3.532, 11.51], [-6.118, -4.317, 11.51], [0.0, 0.0, 11.51], [-4.985, 7.064, 11.51], [-2.039, -1.439, 10.548], [-4.532, 2.093, 10.548], [-6.345, -1.832, 10.548], [-8.157, -5.756, 10.548], [-7.024, 5.625, 10.548], [-8.837, 1.701, 10.548], [-2.719, 6.018, 10.548], [-2.946, 8.504, 9.6], [-2.266, 1.047, 9.6], [-4.079, -2.878, 9.6], [-9.064, 4.186, 9.6], [-4.758, 4.579, 9.6], [-6.571, 0.654, 9.6], [-8.384, -3.271, 9.6], [-8.61, -0.785, 8.639], [0.0, 0.0, 8.639], [-4.985, 7.064, 8.639], [-6.798, 3.14, 8.639], [-2.492, 3.532, 8.639], [-4.305, -0.392, 8.639], [-6.118, -4.317, 8.639], [-6.345, -1.832, 7.776], [-8.837, 1.701, 7.776], [-2.719, 6.018, 7.776], [-4.532, 2.093, 7.776], [-8.157, -5.756, 7.776], [-2.039, -1.439, 7.776], [-7.024, 5.625, 7.776], [-4.079, -2.878, 7.0], [-6.571, 0.654, 7.0], [-8.384, -3.271, 7.0], [-2.266, 1.047, 7.0], [-9.064, 4.186, 7.0], [-2.946, 8.504, 7.0], [-4.758, 4.579, 7.0]]}, "structure_after_dft": {"cell_A": [[-3.172, 10.989, 0.0], [-7.931, -8.242, 0.0], [0.0, 0.0, 26.376]], "symbols": ["Mo", "S", "S", "Mo", "S", "S", "Mo", "S", "S", "Mo", "S", "S", "Mo", "S", "S", "Mo", "S", "S", "Mo", "S", "S", "Mo", "S", "S", "Mo", "S", "S", "Mo", "S", "S", "Mo", "S", "S", "Mo", "S", "S", "Mo", "S", "S", "W", "W", "W", "W", "W", "W", "W", "W", "W", "W", "W", "W", "W", "W", "W", "W", "W", "W", "W", "W", "W", "W", "W", "W", "W", "W", "W", "W", "W", "W", "W", "W", "W", "W", "W", "W", "W", "W", "W", "W", "W", "W", "W", "W", "W", "W", "W", "W", "W", "W", "W", "W", "W", "W", "W", "W", "W", "W", "W", "W", "W", "W", "W"], "positions_A": [[-9.204, 3.03, 17.756], [-9.273, 4.86, 19.305], [-9.271, 4.903, 16.168], [-10.887, 5.726, 17.727], [-10.869, 7.565, 19.305], [-10.834, 7.542, 16.17], [-12.491, 8.421, 17.756], [-12.378, 10.301, 19.339], [-12.553, 10.312, 16.361], [-7.673, 5.763, 17.726], [-7.729, 7.594, 19.306], [-7.767, 7.576, 16.169], [-9.31, 8.53, 17.726], [-9.227, 10.412, 19.16], [-9.439, 10.128, 15.816], [-10.848, 11.294, 17.659], [-10.782, 13.084, 19.222], [-11.158, 12.952, 15.87], [-6.178, 8.57, 17.757], [-6.165, 10.418, 19.225], [-5.867, 10.16, 15.875], [-7.662, 11.142, 17.543], [-7.705, 13.084, 18.934], [-7.705, 13.084, 15.804], [-9.407, 14.017, 17.541], [-9.257, 15.738, 19.159], [-9.396, 16.064, 15.816], [-2.946, 8.505, 17.917], [-2.956, 10.427, 19.34], [-2.88, 10.27, 16.361], [-4.582, 11.256, 17.66], [-4.628, 13.101, 19.161], [-4.279, 13.06, 15.819], [-6.044, 14.091, 17.543], [-6.166, 15.749, 19.224], [-6.091, 16.139, 15.871], [-7.681, 16.7, 17.659], [-7.777, 18.522, 19.34], [-7.681, 18.669, 16.361], [-0.056, 0.027, 14.181], [-2.539, 3.399, 14.354], [-4.397, -0.286, 14.354], [-6.118, -4.318, 14.264], [-4.981, 7.003, 14.182], [-6.658, 3.166, 14.354], [-8.559, -0.751, 14.181], [-8.812, 1.724, 13.438], [-8.181, -5.748, 13.388], [-2.071, -1.43, 13.436], [-7.02, 5.601, 13.388], [-2.712, 5.985, 13.437], [-4.532, 2.093, 13.357], [-6.325, -1.815, 13.388], [-6.571, 0.654, 12.472], [-9.064, 4.186, 12.472], [-2.946, 8.504, 12.472], [-4.758, 4.579, 12.472], [-8.384, -3.271, 12.472], [-2.266, 1.047, 12.472], [-4.079, -2.878, 12.472], [-4.305, -0.392, 11.538], [-6.798, 3.14, 11.538], [-8.61, -0.785, 11.538], [-2.492, 3.532, 11.538], [-6.118, -4.317, 11.538], [0.0, 0.0, 11.538], [-4.985, 7.064, 11.538], [-2.039, -1.439, 10.55], [-4.532, 2.093, 10.55], [-6.345, -1.832, 10.55], [-8.157, -5.756, 10.55], [-7.024, 5.625, 10.55], [-8.837, 1.701, 10.55], [-2.719, 6.018, 10.55], [-2.946, 8.504, 9.648], [-2.266, 1.047, 9.648], [-4.079, -2.878, 9.648], [-9.064, 4.186, 9.648], [-4.758, 4.579, 9.648], [-6.571, 0.654, 9.648], [-8.384, -3.271, 9.648], [-8.61, -0.785, 8.598], [0.0, 0.0, 8.598], [-4.985, 7.064, 8.598], [-6.798, 3.14, 8.598], [-2.492, 3.532, 8.598], [-4.305, -0.392, 8.598], [-6.118, -4.317, 8.598], [-6.345, -1.832, 7.835], [-8.837, 1.701, 7.835], [-2.719, 6.018, 7.835], [-4.532, 2.093, 7.835], [-8.157, -5.756, 7.835], [-2.039, -1.439, 7.835], [-7.024, 5.625, 7.835], [-4.079, -2.878, 7.057], [-6.571, 0.654, 7.057], [-8.384, -3.271, 7.057], [-2.266, 1.047, 7.057], [-9.064, 4.186, 7.057], [-2.946, 8.504, 7.057], [-4.758, 4.579, 7.057]]}}, {"contact_thickness": "10 planes", "contact_strains": [-0.033, -0.033], "area_A2": 113.3, "weight": 0.5, "values": {"electron_barrier_eV": 0.774, "hole_barrier_eV": 1.304, "work_function_of_slab_underside_eV": 4.322, "vacuum_level_change_on_adding_sheet_eV": 0.563, "rigid_work_of_separation_J_per_m2": 2.476, "spacing_between_outer_planes_A": 1.786}, "largest_force_eV_per_A": 0.025, "structure_from_learned_potential": {"cell_A": [[-3.172, 10.989, 0.0], [-7.931, -8.242, 0.0], [0.0, 0.0, 27.315]], "symbols": ["Mo", "S", "S", "Mo", "S", "S", "Mo", "S", "S", "Mo", "S", "S", "Mo", "S", "S", "Mo", "S", "S", "Mo", "S", "S", "Mo", "S", "S", "Mo", "S", "S", "Mo", "S", "S", "Mo", "S", "S", "Mo", "S", "S", "Mo", "S", "S", "W", "W", "W", "W", "W", "W", "W", "W", "W", "W", "W", "W", "W", "W", "W", "W", "W", "W", "W", "W", "W", "W", "W", "W", "W", "W", "W", "W", "W", "W", "W", "W", "W", "W", "W", "W", "W", "W", "W", "W", "W", "W", "W", "W", "W", "W", "W", "W", "W", "W", "W", "W", "W", "W", "W", "W", "W", "W", "W", "W", "W", "W", "W", "W", "W", "W", "W", "W", "W", "W"], "positions_A": [[-11.29, -2.126, 18.727], [-11.348, -0.263, 20.315], [-11.398, -0.291, 17.204], [-12.912, 0.71, 18.729], [-12.838, 2.583, 20.181], [-13.018, 2.309, 16.8], [-14.395, 3.464, 18.629], [-14.4, 5.238, 20.196], [-14.732, 5.169, 16.883], [-9.825, 0.713, 18.738], [-9.808, 2.573, 20.203], [-9.582, 2.324, 16.896], [-11.313, 3.246, 18.483], [-11.334, 5.233, 19.842], [-11.334, 5.234, 16.708], [-13.064, 6.199, 18.476], [-12.874, 7.856, 20.173], [-13.022, 8.16, 16.796], [-8.265, 3.458, 18.638], [-8.29, 5.256, 20.18], [-7.96, 5.231, 16.808], [-9.63, 6.248, 18.478], [-9.792, 7.885, 20.198], [-9.689, 8.211, 16.881], [-11.332, 8.772, 18.63], [-11.39, 10.633, 20.275], [-11.329, 10.778, 17.32], [-4.901, 3.435, 18.735], [-4.978, 5.242, 20.312], [-4.982, 5.305, 17.203], [-6.626, 6.12, 18.73], [-6.57, 7.965, 20.311], [-6.51, 7.932, 17.205], [-8.177, 8.794, 18.731], [-8.055, 10.721, 20.27], [-8.205, 10.709, 17.319], [-9.75, 11.646, 18.861], [-9.796, 13.565, 20.28], [-9.71, 13.444, 17.317], [-0.089, 0.115, 15.246], [-2.35, 3.554, 15.248], [-4.283, -0.368, 15.099], [-6.173, -4.449, 15.245], [-4.989, 7.065, 15.151], [-6.834, 3.15, 15.096], [-8.602, -0.816, 15.098], [-8.871, 1.704, 14.335], [-8.158, -5.756, 14.216], [-2.02, -1.421, 14.288], [-7.048, 5.635, 14.286], [-2.715, 5.993, 14.288], [-4.512, 2.119, 14.335], [-6.33, -1.861, 14.335], [-6.571, 0.654, 13.38], [-9.064, 4.186, 13.38], [-2.946, 8.504, 13.38], [-4.758, 4.579, 13.38], [-8.384, -3.271, 13.38], [-2.266, 1.047, 13.38], [-4.079, -2.878, 13.38], [-4.305, -0.392, 12.455], [-6.798, 3.14, 12.455], [-8.61, -0.785, 12.455], [-2.492, 3.532, 12.455], [-6.118, -4.317, 12.455], [0.0, 0.0, 12.455], [-4.985, 7.064, 12.455], [-2.039, -1.439, 11.492], [-4.532, 2.093, 11.492], [-6.345, -1.832, 11.492], [-8.157, -5.756, 11.492], [-7.024, 5.625, 11.492], [-8.837, 1.701, 11.492], [-2.719, 6.018, 11.492], [-2.946, 8.504, 10.547], [-2.266, 1.047, 10.547], [-4.079, -2.878, 10.547], [-9.064, 4.186, 10.547], [-4.758, 4.579, 10.547], [-6.571, 0.654, 10.547], [-8.384, -3.271, 10.547], [-8.61, -0.785, 9.595], [0.0, 0.0, 9.595], [-4.985, 7.064, 9.595], [-6.798, 3.14, 9.595], [-2.492, 3.532, 9.595], [-4.305, -0.392, 9.595], [-6.118, -4.317, 9.595], [-6.345, -1.832, 8.628], [-8.837, 1.701, 8.628], [-2.719, 6.018, 8.628], [-4.532, 2.093, 8.628], [-8.157, -5.756, 8.628], [-2.039, -1.439, 8.628], [-7.024, 5.625, 8.628], [-4.079, -2.878, 7.774], [-6.571, 0.654, 7.774], [-8.384, -3.271, 7.774], [-2.266, 1.047, 7.774], [-9.064, 4.186, 7.774], [-2.946, 8.504, 7.774], [-4.758, 4.579, 7.774], [-4.985, 7.064, 7.0], [-4.305, -0.392, 7.0], [-6.118, -4.317, 7.0], [-3.172, 10.989, 7.0], [-6.798, 3.14, 7.0], [-8.61, -0.785, 7.0], [-2.492, 3.532, 7.0]]}, "structure_after_dft": {"cell_A": [[-3.172, 10.989, 0.0], [-7.931, -8.242, 0.0], [0.0, 0.0, 27.315]], "symbols": ["Mo", "S", "S", "Mo", "S", "S", "Mo", "S", "S", "Mo", "S", "S", "Mo", "S", "S", "Mo", "S", "S", "Mo", "S", "S", "Mo", "S", "S", "Mo", "S", "S", "Mo", "S", "S", "Mo", "S", "S", "Mo", "S", "S", "Mo", "S", "S", "W", "W", "W", "W", "W", "W", "W", "W", "W", "W", "W", "W", "W", "W", "W", "W", "W", "W", "W", "W", "W", "W", "W", "W", "W", "W", "W", "W", "W", "W", "W", "W", "W", "W", "W", "W", "W", "W", "W", "W", "W", "W", "W", "W", "W", "W", "W", "W", "W", "W", "W", "W", "W", "W", "W", "W", "W", "W", "W", "W", "W", "W", "W", "W", "W", "W", "W", "W", "W", "W"], "positions_A": [[-11.294, -2.094, 18.668], [-11.351, -0.257, 20.242], [-11.391, -0.28, 17.11], [-12.933, 0.685, 18.668], [-12.854, 2.563, 20.107], [-13.06, 2.288, 16.772], [-14.47, 3.438, 18.597], [-14.406, 5.233, 20.158], [-14.782, 5.106, 16.814], [-9.796, 0.716, 18.693], [-9.791, 2.568, 20.157], [-9.492, 2.306, 16.812], [-11.294, 3.291, 18.484], [-11.329, 5.232, 19.881], [-11.33, 5.233, 16.763], [-13.028, 6.174, 18.486], [-12.879, 7.889, 20.108], [-13.014, 8.202, 16.773], [-8.205, 3.412, 18.596], [-8.254, 5.247, 20.108], [-7.915, 5.207, 16.772], [-9.664, 6.233, 18.486], [-9.791, 7.898, 20.158], [-9.713, 8.286, 16.815], [-11.314, 8.851, 18.598], [-11.397, 10.673, 20.272], [-11.309, 10.811, 17.286], [-4.903, 3.417, 18.694], [-4.969, 5.25, 20.242], [-4.97, 5.296, 17.11], [-6.589, 6.118, 18.668], [-6.563, 7.958, 20.242], [-6.524, 7.935, 17.11], [-8.184, 8.818, 18.695], [-8.075, 10.696, 20.272], [-8.24, 10.702, 17.286], [-9.743, 11.641, 18.842], [-9.757, 13.561, 20.27], [-9.681, 13.416, 17.287], [-0.095, 0.1, 15.284], [-2.359, 3.564, 15.284], [-4.251, -0.363, 15.1], [-6.157, -4.448, 15.284], [-4.985, 7.065, 15.19], [-6.85, 3.172, 15.101], [-8.612, -0.847, 15.1], [-8.872, 1.712, 14.369], [-8.157, -5.756, 14.295], [-2.019, -1.427, 14.306], [-7.046, 5.637, 14.307], [-2.719, 5.994, 14.307], [-4.505, 2.117, 14.368], [-6.337, -1.867, 14.367], [-6.571, 0.654, 13.421], [-9.064, 4.186, 13.421], [-2.946, 8.504, 13.421], [-4.758, 4.579, 13.421], [-8.384, -3.271, 13.421], [-2.266, 1.047, 13.421], [-4.079, -2.878, 13.421], [-4.305, -0.392, 12.454], [-6.798, 3.14, 12.454], [-8.61, -0.785, 12.454], [-2.492, 3.532, 12.454], [-6.118, -4.317, 12.454], [0.0, 0.0, 12.454], [-4.985, 7.064, 12.454], [-2.039, -1.439, 11.522], [-4.532, 2.093, 11.522], [-6.345, -1.832, 11.522], [-8.157, -5.756, 11.522], [-7.024, 5.625, 11.522], [-8.837, 1.701, 11.522], [-2.719, 6.018, 11.522], [-2.946, 8.504, 10.543], [-2.266, 1.047, 10.543], [-4.079, -2.878, 10.543], [-9.064, 4.186, 10.543], [-4.758, 4.579, 10.543], [-6.571, 0.654, 10.543], [-8.384, -3.271, 10.543], [-8.61, -0.785, 9.633], [0.0, 0.0, 9.633], [-4.985, 7.064, 9.633], [-6.798, 3.14, 9.633], [-2.492, 3.532, 9.633], [-4.305, -0.392, 9.633], [-6.118, -4.317, 9.633], [-6.345, -1.832, 8.594], [-8.837, 1.701, 8.594], [-2.719, 6.018, 8.594], [-4.532, 2.093, 8.594], [-8.157, -5.756, 8.594], [-2.039, -1.439, 8.594], [-7.024, 5.625, 8.594], [-4.079, -2.878, 7.828], [-6.571, 0.654, 7.828], [-8.384, -3.271, 7.828], [-2.266, 1.047, 7.828], [-9.064, 4.186, 7.828], [-2.946, 8.504, 7.828], [-4.758, 4.579, 7.828], [-4.985, 7.064, 7.056], [-4.305, -0.392, 7.056], [-6.118, -4.317, 7.056], [-3.172, 10.989, 7.056], [-6.798, 3.14, 7.056], [-8.61, -0.785, 7.056], [-2.492, 3.532, 7.056]]}}], "notes_on_the_results": {"notes": ["in the first cell, the atoms of the sheet's lowest plane lie from 1.54 to 2.09 Å over the contact's top plane, and the barriers are means over places that differ by up to 0.51 eV", "in the second cell, the atoms of the sheet's lowest plane lie from 1.57 to 2.10 Å over the contact's top plane, and the barriers are means over places that differ by up to 0.47 eV", "a bond in the sheet has changed by over 10%, so the barriers only say where the free sheet's edges would lie"]}, "run_times": ["starting structure from the learned potential PET-MAD, 2 runs (102 to 109 atoms): 67 to 101 s each on 16 vCPUs (AMD EPYC, Intel Xeon).", "r²SCAN+rVV10 relaxation in our DFT code, 2 runs (102 to 109 atoms): 361 to 707 s each on 60 vCPUs (AMD EPYC).", "r²SCAN+rVV10 single point in our DFT code, 2 runs (102 to 109 atoms): 180 to 266 s each on 60 vCPUs (AMD EPYC).", "r²SCAN+rVV10 single points on the whole and its two parts in our DFT code, 2 runs (102 to 109 atoms): 97 to 148 s each on 60 vCPUs (AMD EPYC)."]}